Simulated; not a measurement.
{"formula": "Sr2Ag2US6", "space_group": "C2/m", "property": "Bader charges", "method": {"name": "r²SCAN+rVV10, with Bader's analysis of the density", "program": "our DFT code", "known_error": "In our tests on over 100 crystals, our DFT code's and VASP's mean charges of an element differed by 0.01 e in the median, and by about 0.3 e at most, in perchlorates, where our DFT code's match a calculation with all the electrons."}, "notes": ["A Bader charge is not an oxidation state: in a salt it's usually smaller, and in an alloy it also counts how the atoms share the space.", "Our own script averages the atoms' charges, and gives any maximum of the density on a bond between two like atoms of a non-metal or metalloid to those atoms.", "The values leave out spin–orbit coupling.", "The remaining notes are on the crystal's structure and ground state.", "r²SCAN+rVV10 puts Cu's and Ag's filled d levels too high, so such a compound's gap is typically 0.6 to 1.1 eV too narrow, and can close.", "With spin–orbit coupling a gap in r²SCAN+rVV10 is usually too narrow, so it needn't be nearer the real one than the gap without."], "structure": {"cell": {"a": 7.354, "b": 12.718, "c": 6.259, "beta": 103.42}, "sites": [["Ag", "4g", 0, 0.1205, 0], ["Sr", "4h", 0, 0.3317, 0.5], ["U", "2c", 0, 0, 0.5], ["S", "4i", 0.2505, 0, 0.2767], ["S", "8j", 0.1957, 0.1477, 0.7345]], "relaxed_in": "r²SCAN+rVV10", "starting_structure": "a calculated one from the Alexandria database"}, "values": {"mean_charges_e": {"Ag": 0.43, "Sr": 1.54, "U": 2.18, "S": -1.02}, "mean_basin_volumes_Å3": {"Ag": 21.1, "Sr": 19.1, "U": 17.2, "S": 30.8}}, "ground_state": {"method": "r²SCAN+rVV10", "program": "our DFT code", "energy_above_hull_meV_per_atom": 58, "magnetic_order": "none"}, "run_times": {"this_property": ["Our DFT code, r²SCAN+rVV10 single point with Bader charges (11 atoms, 150 k-points): 17 s on 16 vCPUs (Intel Xeon)."]}}